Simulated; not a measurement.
{"formula": "Ag2HgSnSe4", "space_group": "Pmn2_1", "property": "Seebeck coefficient against doping and temperature", "of": {"carriers": "holes"}, "method": {"name": "Boltzmann equation at a constant relaxation time, on r²SCAN's bands with spin–orbit coupling and without rVV10", "program": "The DFT code and BoltzTraP2 26.3.1", "known_error": "In our tests on six undoped semimetals at 300 K, it had the wrong sign in four, and missed the measured coefficients by 9 to 177 μV/K. In later tests with the DFT code on ScAs and WSi₂, whose bands overlap by over 1 eV, it had the right signs, and missed their small coefficients by up to 7 μV/K. In our tests on 18 doped crystals with gaps under 1 eV in r²SCAN, it missed 76 measured coefficients by 24 μV/K in the median, and nine in ten by under 100. Our checks add no k-points between the lines that a note describes, so a value can occasionally be off by several times what they show, above all where many bands cross near an edge, as in a supercell. The valence and conduction bands come so close near the Fermi level that the interpolation may not follow them, which our checks wouldn't show. That can put the mean conductivities about 10% off, the first set's mean coefficients about 10% or 10 μV/K, whichever is more, and the other values perhaps further."}, "notes": ["The undoped values hang on the gap, and the coefficient above all on the assumption that electrons and holes have the same relaxation time.", "Each mass is that of one parabolic band with as many holes and the same conductivity or Seebeck coefficient. Those are of the holes alone, and count the undoped crystal's own among them.", "The values without an axis are for grains of all orientations side by side.", "While one sign of carrier conducts, the coefficient depends on how the relaxation time changes with energy, and not on its length. The second set of values has scattering in proportion to the density of states, which in doped crystals missed measurements by more, nearly always falling short, and sometimes had the wrong sign.", "Doping only moves the Fermi level in the static crystal's bands, which is crude at 10²¹ per cm³. Phonon drag and polarons are left out, and whether the crystal can be so doped or so heated isn't calculated.", "The remaining notes are on the crystal's structure and ground state.", "r²SCAN+rVV10 puts Cu's and Ag's filled d levels too high, so such a compound's gap is typically 0.6 to 1.1 eV too narrow, and can close."], "caution": "Some of these results are doubtful; see the notes after them.", "values": {"net_doping_per_cm3": [1e+18, 1e+19, 1e+20, 1e+21], "seebeck_coefficient_microvolt_per_K": {"300 K": [-17, null, 90, 48], "600 K": [null, 26, 159, 94], "900 K": [-55, -26, 164, 128]}, "seebeck_coefficient_with_scattering_by_density_of_states_microvolt_per_K": {"300 K": [null, -149, null, 0], "600 K": [null, null, -140, -3], "900 K": [null, null, null, null]}, "seebeck_coefficient_by_axis_microvolt_per_K": {"a": {"300 K": [null, null, null, 47], "600 K": [null, null, null, 91], "900 K": [null, null, 182, 123]}, "b": {"300 K": [null, null, null, 46], "600 K": [null, null, null, 91], "900 K": [null, null, null, 130]}, "c": {"300 K": [null, null, null, 52], "600 K": [null, null, null, 100], "900 K": [-79, -57, 156, 138]}}, "conductivity_over_relaxation_time_1e18_per_ohm_m_s": {"300 K": [null, 0.82, 4.4, 23], "600 K": [1.6, 1.5, 3.7, 22], "900 K": [3.0, 2.7, 3.7, 21]}, "conductivity_over_relaxation_time_by_axis_1e18_per_ohm_m_s": {"a": {"300 K": [null, null, 8.8, 40], "600 K": [null, null, 7.2, 39], "900 K": [3.8, 3.7, 6.5, 37]}, "b": {"300 K": [null, null, 2.1, 9.4], "600 K": [null, null, null, 9.4], "900 K": [2.4, null, null, 9.2]}, "c": {"300 K": [null, null, 2.4, 18], "600 K": [null, null, 2.3, 17], "900 K": [2.7, 2.4, 2.6, 16]}}, "undoped_seebeck_coefficient_microvolt_per_K": {"300 K": null, "600 K": null, "900 K": -58}, "undoped_seebeck_coefficient_with_scattering_by_density_of_states_microvolt_per_K": {"300 K": null, "600 K": null, "900 K": null}, "undoped_seebeck_coefficient_by_axis_microvolt_per_K": {"a": {"300 K": null, "600 K": null, "900 K": null}, "b": {"300 K": null, "600 K": null, "900 K": null}, "c": {"300 K": null, "600 K": null, "900 K": -80}}, "undoped_conductivity_over_relaxation_time_1e18_per_ohm_m_s": {"300 K": null, "600 K": 1.7, "900 K": 3.0}, "undoped_conductivity_over_relaxation_time_by_axis_1e18_per_ohm_m_s": {"a": {"300 K": null, "600 K": null, "900 K": 3.9}, "b": {"300 K": null, "600 K": null, "900 K": 2.5}, "c": {"300 K": null, "600 K": null, "900 K": 2.7}}, "undoped_carriers_of_each_sign_per_cm3": {"300 K": 1.4e+18, "600 K": 5.3e+18, "900 K": 1.3e+19}, "fermi_level_below_the_valence_band_top_eV": {"300 K": [-0.05, 0.0, 0.09, 0.29], "600 K": [-0.12, -0.07, 0.05, 0.27], "900 K": [-0.18, -0.15, -0.01, 0.24]}, "conductivity_mass_in_electron_masses": {"300 K": [null, 0.43, 0.64, 1.2], "600 K": [0.65, 0.67, 0.79, 1.3], "900 K": [0.89, 0.9, 0.97, 1.4]}, "seebeck_mass_in_electron_masses": {"300 K": [0.63, null, 0.7, 1.6], "600 K": [null, 0.78, 0.87, 1.7], "900 K": [1.0, 1.0, 1.1, 1.6]}, "highest_power_factor_over_relaxation_time_1e10_W_per_m_K2_s": {"300 K": null, "600 K": null, "900 K": 34}, "doping_at_that_power_factor_per_cm3": {"300 K": null, "600 K": null, "900 K": 1e+21}, "seebeck_coefficient_at_that_power_factor_microvolt_per_K": {"300 K": null, "600 K": null, "900 K": 128}, "with_a_coefficient_of_at_least_100_microvolt_per_K": {"highest_power_factor_over_relaxation_time_1e10_W_per_m_K2_s": {"300 K": null, "600 K": null}, "doping_at_that_power_factor_per_cm3": {"300 K": null, "600 K": null}, "seebeck_coefficient_at_that_power_factor_microvolt_per_K": {"300 K": null, "600 K": null}}, "gap_of_these_bands_eV": 0.01}, "structure": {"cell": {"a": 8.386, "b": 7.45, "c": 7.073}, "sites": [["Ag", "4b", 0.2438, 0.1794, 0], ["Hg", "2a", 0, 0.3518, 0.4695], ["Sn", "2a", 0, 0.6678, 0.9791], ["Se", "2a", 0, 0.3489, 0.8529], ["Se", "2a", 0, 0.6828, 0.3408], ["Se", "4b", 0.2554, 0.1562, 0.3665]], "relaxed_in": "r²SCAN+rVV10", "starting_structure": "a measured one from the Crystallography Open Database"}, "ground_state": {"method": "r²SCAN+rVV10", "program": "dft", "energy_above_hull_meV_per_atom": 14, "magnetic_order": "none"}, "notes_on_the_results": {"notes": ["The undoped crystal's own electrons and holes change the coefficient by 10 μV/K or more up to 10¹⁹ per cm³ at 300 K, up to 10²⁰ at 600 K and up to 10²⁰ at 900 K, and the second set's often at heavier doping and lower temperature too. Those values, of which some even have their sign reversed, hang on the gap, and on giving electrons and holes the same relaxation time. r²SCAN usually makes a gap too narrow.", "The bands have a gap of 0.01 eV, against a gap or overlap of under 0.05 eV without spin–orbit coupling. A narrow gap or an overlap can change much with the method, and these results with it.", "Within 0.3 eV of their top, the valence bands have maxima at a point near k = (0, 0.06, 0) (one valley, with one spin), at a point near k = (0, 0, 0.05) (one valley, with one spin, 0.01 eV lower) and at Γ (one valley, 0.19 eV lower). Here k is in the reciprocal axes of the conventional cell. Valleys with a barrier of under 15 meV between them count as one. Where the coupling parts the spins, a valley that is named for a point may lie beside it. Where two bands cross, the interpolation can make the crossing look like a valley.", "The sums count the calculated bands' states within 1.2 eV of the band edges, with BoltzTraP2's limit on the Fermi function's argument (fd._FD_XMAX) set to 60. For the second set, our script finds the mean squared velocity at each energy in bins of 0.005 meV, on up to eight randomly shifted k-meshes.", "BoltzTraP2 interpolated the bands from 600 k-points that symmetry leaves distinct, and misses further points near the edges by about 3 meV. The crystal's lattice planes lie up to 8.4 Å apart, so each k-point near a band edge was put on a line of 12 across the zone, at right angles to those planes. As a check, the sums were repeated with lines of half as many, and with a Fourier series that is smoother from one line to the next, and on a coarser mesh of the interpolated bands, each time with other random shifts. That changes the given tables of Seebeck coefficients and conductivities by 5% or less, with a coefficient's size taken as at least 86 μV/K and at most 500. Any that it changes by over 5%, or doesn't give, is null, as is an axis's coefficient wherever its conductivity is. So is any mass or power factor that rests on one, or itself changes by over 10%, or whose best doping isn't settled.", "If the real crystal has a gap, even HSE06 may leave it too narrow or closed, since the structure was relaxed without one, which can move the bonds that set it.", "The highest power factor is sought among the dopings of 10¹⁷ to 10²¹ per cm³ that give the coefficient the carriers' own sign, and leave the Fermi level within 0.5 eV of the gap. At 900 K it is still rising at one of those limits."]}, "run_times": {"this_property": ["r²SCAN single point, 2 runs (16 atoms): 23 s (24 k-points) and 72 s (200 k-points) on 4 vCPUs (Intel Xeon).", "r²SCAN single point with band energies (16 atoms, 120 k-points, bands at 127 k-points): 4 s on one H100 GPU.", "r²SCAN single point with band energies, 2 runs (16 atoms, 120 k-points): 14 s (bands at 20 k-points) and 31 s (bands at 18 k-points) on 16 vCPUs.", "r²SCAN+SOC single point with band energies, 8 runs (16 atoms, 120 k-points): from 80 s (bands at 14 k-points) to 7.8 min (bands at 119 k-points) on 16 vCPUs, summing to 33 min.", "BoltzTraP2, band interpolation and Boltzmann transport, 4 runs (16 atoms, 18 bands): from 14 s to 43 s (both of those: 600 irreducible k-points) on 4 vCPUs (AMD EPYC), summing to 1.7 min.", "BoltzTraP2, band interpolation and search for valleys (16 atoms, 18 bands, 133 irreducible k-points): 8 s on 4 vCPUs (AMD EPYC).", "Together these used 9.2 vCPU-hours and 4 s of an H100."]}}